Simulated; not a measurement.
{"formula": "SrLaAu2", "space_group": "P4/mmm", "property": "orbital make-up of the electronic states", "method": {"name": "r²SCAN, with Löwdin's projections of the states", "program": "our DFT code", "known_error": "In our tests on 61 crystals, our DFT code and VASP agreed within 0.05 eV on a centre and 1 point on a share nine times in ten, but another choice of orbitals often changes a share by 10 to 60% of itself, and typically moves a centre by 0.1 eV, or by 0.3 for an early metal's d and 0.7 for a metal's p."}, "notes": ["Our DFT code projects the states on free atoms' orbitals, made orthogonal by Löwdin's method, and our own script averages over energy, so counts and shares are approximate.", "A shell's centre is the mean energy of the middle 80% of its filled states, over all its element's atoms, and its marks are the means around their 10% and 90% points. Its count includes its share of the bonds, so a formally empty shell has one too.", "Energies are from the Fermi level, and states are counted down to −12 eV, or −17 for La 5d. A shell may have gaps between its marks, so its centre is a mean and needn't be a level. Weight in a distant band can pull a mark far out, and the centre too.", "Densities of states are of both spins, and are converged to about 5%, except beside narrow peaks and in dips. Those at the Fermi level are averaged over about 0.1 eV, so beside a steep edge they take in its tail.", "The rest of the states lies in shells that aren't named, such as most elements' outer s, or in no orbital, as between the atoms. Most metals' empty p shells aren't projected on, so their neighbours' counts and shares take in part of that weight.", "The empty d shell of Sr is projected on for the shares, and not for the counts.", "The d shells of Sr and La are wide enough to take in part of the neighbours' states, so their weight in the filled states and at the Fermi level can be too high.", "The f shell of La is empty in the free atom, so its count is mixed in from other states, and its weight in the filled states and at the Fermi level depends much on the projection.", "These states are calculated without spin–orbit coupling, which would split Au 5d."], "structure": {"cell": {"a": 5.374, "c": 3.732}, "sites": [["Sr", "1a", 0, 0, 0], ["La", "1c", 0.5, 0.5, 0], ["Au", "2e", 0, 0.5, 0.5]], "relaxed_in": "r²SCAN", "starting_structure": "a calculated one from the Alexandria database"}, "values": {"filled_shells": {"La 5d": {"electrons_per_atom": 2.4, "centre_eV": -2.23, "lower_mark_eV": -5.2, "upper_mark_eV": -0.2}, "La 4f": {"electrons_per_atom": 0.2, "centre_eV": -2.12, "lower_mark_eV": -4.9, "upper_mark_eV": -0.1}, "Au 5d": {"electrons_per_atom": 9.7, "centre_eV": -4.72, "lower_mark_eV": -5.2, "upper_mark_eV": -4.1}}, "states_at_the_fermi_level_per_eV_per_atom": 0.78, "mean_states_per_eV_per_atom_in_ranges_from_the_fermi_level": {"−1.5 to 0 eV": 0.48, "−0.3 to 0 eV": 0.79, "0 to 0.3 eV": 0.75, "0 to 1.5 eV": 0.9}, "shares_at_the_fermi_level_percent": {"La 5d": 39, "Sr 4d": 20, "Au 5d": 6, "La 4f": 5, "the rest": 31}, "states_at_the_fermi_level_per_eV_per_atom_of_its_element": {"Sr 4d": 0.62, "La 5d": 1.22, "La 4f": 0.16, "Au 5d": 0.09}}, "ground_state": {"method": "r²SCAN", "program": "our DFT code", "energy_above_hull_meV_per_atom": 56, "magnetic_order": "none"}, "notes_on_the_results": {"notes": ["Within 1.5 eV of the Fermi level the density of states, per eV and atom and averaged over about 0.1 eV, is highest (1.55) at +1.20 eV. Within 1.5 eV of the Fermi level it is lowest (0.10) at the lower end of that range.", "The remaining notes are on the crystal's structure and ground state.", "Another structure of this formula, one from Alexandria in space group Amm2, lies 32 meV per atom below the crystal."]}, "run_times": {"this_property": ["Our DFT code, r²SCAN single point with density of states, 2 runs (4 atoms, 490 k-points, 2,592-point k-mesh for the density of states): 47 to 69 s each on 4 vCPUs (Intel Xeon).", "Of these, the runs added for the analysis of the shells (methods run: r²SCAN) used 4.6 vCPU-minutes.", "Of these, the runs added for the analysis of the Fermi level (methods run: r²SCAN) used 3.1 vCPU-minutes.", "A calculation may also rest on runs that weren't added for it."]}}